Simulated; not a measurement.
{"formula": "Hg2ReO5", "space_group": "P-1", "property": "electric field gradients and quadrupole couplings", "method": {"name": "r²SCAN+rVV10", "program": "dft", "known_error": "These runs use's own PAW data, which differ from the ground state's."}, "notes": ["The gradients are for atoms at rest. Vzz is the tensor's principal value of largest size. A coupling is the size of eQVzz/h, for the isotope's tabulated quadrupole moment Q (Stone, IAEA, INDC(NDS)-0833, 2021). A site's number counts its element's sites in the structure's order.", "Spin–orbit coupling is left out, which can move the gradients at and beside Hg and Re. In our tests it moved some heavy elements' by next to nothing, and Bi's in Bi₂Se₃ by over half.", "The remaining notes are on the crystal's structure and ground state.", "The gap in r²SCAN+rVV10 is typically 20 to 30% too narrow, by our tests."], "structure": {"cell": {"a": 7.762, "b": 8.936, "c": 8.973, "alpha": 113.8, "beta": 90.5, "gamma": 101.75}, "sites": [["Hg", "1a", 0, 0, 0], ["Hg", "1e", 0.5, 0.5, 0], ["Hg", "2i", 0.1239, 0.0669, 0.3891], ["Hg", "2i", 0.1485, 0.6868, 0.0304], ["Hg", "2i", 0.1986, 0.3024, 0.6745], ["Re", "2i", 0.2215, 0.5007, 0.3579], ["Re", "2i", 0.4085, 0.9626, 0.7668], ["O", "2i", 0.0257, 0.8777, 0.1469], ["O", "2i", 0.113, 0.6175, 0.2905], ["O", "2i", 0.1225, 0.2897, 0.2482], ["O", "2i", 0.207, 0.5526, 0.5639], ["O", "2i", 0.2434, 0.4754, 0.9282], ["O", "2i", 0.247, 0.9118, 0.6106], ["O", "2i", 0.3113, 0.9271, 0.9273], ["O", "2i", 0.4399, 0.5373, 0.3193], ["O", "2i", 0.4378, 0.1573, 0.3049], ["O", "2i", 0.4898, 0.8259, 0.1696]], "relaxed_in": "r²SCAN+rVV10", "starting_structure": "a calculated one from the Materials Project"}, "values": {"sites": {"Hg1": {"Vzz_1e21_V_per_m2": -51.5, "asymmetry": 0.04, "Vzz_axis": "towards a neighbouring O", "isotope": "201Hg", "quadrupole_coupling_size_MHz": 482, "highest_NQR_line_MHz": 241}, "Hg2": {"Vzz_1e21_V_per_m2": -56.2, "asymmetry": 0.1, "Vzz_axis": "towards a neighbouring O", "isotope": "201Hg", "quadrupole_coupling_size_MHz": 526, "highest_NQR_line_MHz": 263}, "Hg3": {"Vzz_1e21_V_per_m2": -50.6, "asymmetry": 0.29, "Vzz_axis": "towards a neighbouring O", "isotope": "201Hg", "quadrupole_coupling_size_MHz": 474, "highest_NQR_line_MHz": 240}, "Hg4": {"Vzz_1e21_V_per_m2": -54.6, "asymmetry": 0.22, "Vzz_axis": "towards a neighbouring O", "isotope": "201Hg", "quadrupole_coupling_size_MHz": 511, "highest_NQR_line_MHz": 258}, "Hg5": {"Vzz_1e21_V_per_m2": -50.8, "asymmetry": 0.06, "Vzz_axis": "towards a neighbouring O", "isotope": "201Hg", "quadrupole_coupling_size_MHz": 475, "highest_NQR_line_MHz": 238}, "Re1": {"Vzz_1e21_V_per_m2": -4.84, "asymmetry": 0.54, "isotope": "187Re", "quadrupole_coupling_size_MHz": 227, "highest_NQR_line_MHz": 64.9}, "Re2": {"Vzz_1e21_V_per_m2": 5.42, "asymmetry": 0.65, "isotope": "187Re", "quadrupole_coupling_size_MHz": 254, "highest_NQR_line_MHz": 71.2}, "O1": {"Vzz_1e21_V_per_m2": -11.0, "asymmetry": 0.3, "isotope": "17O", "quadrupole_coupling_size_MHz": 6.79, "highest_NQR_line_MHz": 2.0}, "O2": {"Vzz_1e21_V_per_m2": 3.17, "asymmetry": 0.19, "isotope": "17O", "quadrupole_coupling_size_MHz": 1.96, "highest_NQR_line_MHz": 0.585}, "O3": {"Vzz_1e21_V_per_m2": 3.43, "asymmetry": 0.55, "isotope": "17O", "quadrupole_coupling_size_MHz": 2.12, "highest_NQR_line_MHz": 0.606}, "O4": {"Vzz_1e21_V_per_m2": 2.31, "asymmetry": 0.7, "isotope": "17O", "quadrupole_coupling_size_MHz": 1.43, "highest_NQR_line_MHz": 0.397}, "O5": {"Vzz_1e21_V_per_m2": -12.3, "asymmetry": 0.49, "isotope": "17O", "quadrupole_coupling_size_MHz": 7.62, "highest_NQR_line_MHz": 2.19}, "O6": {"Vzz_1e21_V_per_m2": 2.33, "asymmetry": 0.44, "isotope": "17O", "quadrupole_coupling_size_MHz": 1.44, "highest_NQR_line_MHz": 0.418}, "O7": {"Vzz_1e21_V_per_m2": 2.88, "asymmetry": 0.23, "isotope": "17O", "quadrupole_coupling_size_MHz": 1.78, "highest_NQR_line_MHz": 0.529}, "O8": {"Vzz_1e21_V_per_m2": 2.55, "asymmetry": 0.17, "isotope": "17O", "quadrupole_coupling_size_MHz": 1.58, "highest_NQR_line_MHz": 0.47}, "O9": {"Vzz_1e21_V_per_m2": 2.29, "asymmetry": 0.77, "isotope": "17O", "quadrupole_coupling_size_MHz": 1.42, "highest_NQR_line_MHz": 0.39}, "O10": {"Vzz_1e21_V_per_m2": 3.07, "asymmetry": 0.38, "isotope": "17O", "quadrupole_coupling_size_MHz": 1.9, "highest_NQR_line_MHz": 0.555}}}, "ground_state": {"method": "r²SCAN+rVV10", "program": "dft", "energy_above_hull_meV_per_atom": 6, "magnetic_order": "none"}, "notes_on_the_results": {"notes": ["We haven't compared a gradient at Hg1, Hg2, Hg3, Hg4 and Hg5 with measurement, so the known error doesn't cover it."]}, "run_times": {"this_property": ["r²SCAN+rVV10 single point with electric field gradients (32 atoms, 80 k-points): 3.2 min on 4 vCPUs (Intel Xeon)."]}}